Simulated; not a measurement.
{"formula": "CaVO3", "space_group": "C2/c", "property": "phonon spectrum", "method": {"name": "harmonic phonons by finite displacements in r²SCAN+U", "program": "Our DFT code for the forces and phonopy 4.13 for the interpolation, with our own scripts for the force constants and sums", "known_error": "In our tests of r²SCAN, 11 of 136 crystals with a measured structure had an imaginary mode, and in 7 crystals whose lowest mode was at 20i to 73i cm⁻¹, VASP's lay within 9 cm⁻¹ of it."}, "notes": ["The force constants are from frozen waves at 6 distinct wavevectors, on a superlattice that is at least 10 Å across. The softest waves were calculated again with more k-points.", "The zone's boundary is listed only where a wave doubles the cell.", "The dispersion's lines are in the reciprocal axes of the conventional cell, and run from Γ up to the wave that doubles the primitive cell. A point with * is interpolated, which is least sure for the lowest branches, and can make a real mode imaginary. Without the LO–TO splitting, its longitudinal modes may be too low at ζ = 0, and any interpolated point is less sure.", "A negative frequency is an imaginary one.", "Wavevectors q are in the reciprocal axes of the conventional cell.", "The remaining notes are on the crystal's structure and ground state.", "r²SCAN+U can choose the wrong magnetic order, or give one to a crystal that really has none.", "A U can give moments to a compound with one d electron that really has none, as it does the metal SrVO₃, and VO₂, whose ions really pair.", "With a U, an order of the d orbitals can distort a crystal far more than it really does."], "caution": "Some of these results are doubtful; see the notes after them.", "structure": {"cell": {"a": 9.388, "b": 5.236, "c": 5.263, "beta": 123.71}, "sites": [["Ca", "4e", 0, 0.2429, 0.25], ["V", "4c", 0.25, 0.25, 0], ["O", "4e", 0, 0.7801, 0.25], ["O", "8f", 0.2373, 0.4538, 0.6771]], "relaxed_in": "r²SCAN+U (U = 1 eV on V)", "starting_structure": "a calculated one from the Open Quantum Materials Database"}, "values": {"has_imaginary_modes": true, "most_imaginary_frequency_cm-1": -71, "most_imaginary_at": "Γ", "highest_frequency_cm-1": 789, "optical_frequencies_at_gamma_cm-1": [-71, 103, 145, 179, 181, 206, 208, 216, 232, 251, 278, 278, 306, 316, 355, 381, 422, 427, 430, 454, 472, 544, 549, 562, 570, 573, 770], "frequencies_at_zone_boundary_cm-1": {"q = (1/2, 1/2, 1/2)": [-31, 107, 125, 151, 151, 162, 182, 186, 195, 232, 262, 279, 291, 296, 322, 330, 342, 350, 366, 371, 465, 471, 474, 490, 536, 553, 571, 577, 705, 728], "q = (1/2, 1/2, 0)": [89, 111, 134, 137, 142, 160, 191, 195, 212, 222, 273, 276, 284, 306, 328, 334, 354, 359, 366, 385, 402, 426, 491, 499, 547, 554, 564, 575, 749, 751], "q = (1, 0, 1/2)": [114, 114, 121, 121, 168, 168, 210, 210, 234, 234, 264, 264, 297, 297, 332, 332, 343, 343, 402, 402, 417, 417, 477, 477, 551, 551, 574, 574, 739, 739], "q = (1, 0, 0)": [114, 121, 127, 148, 156, 171, 178, 185, 201, 212, 238, 256, 265, 277, 288, 292, 298, 350, 359, 370, 457, 487, 490, 502, 529, 537, 556, 568, 671, 756], "q = (0, 0, 1/2)": [116, 116, 128, 128, 167, 167, 185, 185, 239, 239, 249, 249, 282, 282, 330, 330, 357, 357, 401, 401, 418, 418, 494, 494, 545, 545, 569, 569, 741, 741]}, "dispersion_cm-1": {"(ζ, 0, 0)": {"ζ = 0": [-71, 0, 0, 0, 103, 145, 179, 181, 206, 208, 216, 232, 251, 278, 278, 306, 316, 355, 381, 422, 427, 430, 454, 472, 544, 549, 562, 570, 573, 770], "ζ = 1/2*": [77, 89, 121, 143, 150, 154, 170, 180, 189, 198, 222, 242, 255, 275, 290, 295, 322, 358, 385, 389, 450, 456, 477, 481, 528, 528, 546, 573, 626, 768], "ζ = 1": [114, 121, 127, 148, 156, 171, 178, 185, 201, 212, 238, 256, 265, 277, 288, 292, 298, 350, 359, 370, 457, 487, 490, 502, 529, 537, 556, 568, 671, 756]}, "(0, ζ, 0)": {"ζ = 0": [-71, 0, 0, 0, 103, 145, 179, 181, 206, 208, 216, 232, 251, 278, 278, 306, 316, 355, 381, 422, 427, 430, 454, 472, 544, 549, 562, 570, 573, 770], "ζ = 1/2*": [89, 117, 127, 135, 149, 162, 188, 197, 209, 224, 247, 272, 283, 320, 322, 334, 340, 362, 371, 385, 393, 444, 484, 521, 543, 559, 561, 578, 725, 769], "ζ = 1": [114, 121, 127, 148, 156, 171, 178, 185, 201, 212, 238, 256, 265, 277, 288, 292, 298, 350, 359, 370, 457, 487, 490, 502, 529, 537, 556, 568, 671, 756]}, "(0, 0, ζ)": {"ζ = 0": [-71, 0, 0, 0, 103, 145, 179, 181, 206, 208, 216, 232, 251, 278, 278, 306, 316, 355, 381, 422, 427, 430, 454, 472, 544, 549, 562, 570, 573, 770], "ζ = 1/4*": [80, 82, 93, 133, 153, 161, 165, 177, 201, 210, 216, 259, 279, 299, 307, 326, 345, 374, 391, 397, 402, 441, 448, 495, 534, 554, 559, 570, 632, 783], "ζ = 1/2": [116, 116, 128, 128, 167, 167, 185, 185, 239, 239, 249, 249, 282, 282, 330, 330, 357, 357, 401, 401, 418, 418, 494, 494, 545, 545, 569, 569, 741, 741]}}, "density_of_states": {"bin_width_cm-1": 40, "percent_of_modes": [0, 1, 5, 10, 9, 9, 7, 9, 9, 7, 5, 4, 5, 8, 6, 0, 1, 2, 2, 2], "percent_imaginary": 0.3}, "mean_frequency_cm-1": null, "zero_point_energy_meV_per_atom": null, "vibrational_entropy_J_per_K_mol_atoms": null, "isochoric_heat_capacity_J_per_K_mol_atoms": null}, "ground_state": {"method": "r²SCAN+U", "program": "our DFT code", "energy_above_hull_meV_per_atom": 12, "magnetic_order": "antiferromagnetic"}, "notes_on_the_results": {"notes": ["With so small a gap the electrons are smeared by 0.15 eV, as a metal's are, which can put some of them across it.", "The band gap in r²SCAN+U is too small for Born charges, so the LO–TO splitting is left out near Γ, and the top of each band of modes may be too low. So may the highest frequency, and any gap between the bands may be too wide or not be real.", "There are imaginary modes at 2 of the 6 wavevectors that were calculated. The lowest calculated mode is 71i cm⁻¹ at Γ. It has 88% of its kinetic energy on O and 12% on Ca. O moves furthest. So the crystal would distort at 0 K, unless zero-point motion prevents it. Heat can make such a structure stable, which harmonic phonons can't show.", "The sums over the modes don't count as values, since they need every mode to be real. With every imaginary mode, which is 0.3% of all, taken as a real one of the same size, the sums over the zone give a mean frequency of 343 cm⁻¹, a zero-point energy of 63.8 meV per atom, and at 298 K an entropy of 19.2 and a heat capacity of 19.5 J/(K·mol of atoms).", "The forces are those of its calculated antiferromagnetic order at 0 K.", "Its d or f orbitals are ordered, and how its modes split depends on which of their states the search found.", "The remaining notes are on the crystal's structure and ground state.", "The crystal's relaxation began in space group R-3c with 10 atoms in the primitive cell, and didn't keep that symmetry.", "The crystal lies 12 meV per atom above another structure of this formula, one from the Materials Project in space group P2_1/c."]}, "run_times": {"this_property": ["Our DFT code, r²SCAN+U single point, 101 runs (spin-polarised): from 26 s (20 atoms, 288 k-points) to 5.6 min (40 atoms, 144 k-points) on 16 vCPUs (AMD EPYC), summing to 3.0 h.", "phonopy, phonon spectrum and thermal properties from given force constants (10 atoms): 3 s on 4 vCPUs (AMD EPYC).", "phonopy, phonon density of states from given force constants (10 atoms): 2 s on 4 vCPUs (AMD EPYC).", "phonopy, phonon dispersion from given force constants (10 atoms): 2 s on 4 vCPUs (AMD EPYC).", "Together these used 48 vCPU-hours."]}}